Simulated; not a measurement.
{"formula": "Ba2ErCl7", "space_group": "P2_1/c", "property": "surface energy and band edges", "of": {"face": "(0 1 0)", "termination": "Cl, with Ba at 0.31 Å beneath it as cut"}, "method": {"name": "r²SCAN+rVV10 on a slab, with HSE06 for the band edges that are marked so", "program": "our DFT code", "known_error": "In our tests on ten faces, ionisation energies were on average 0.4 eV off in HSE06 and 0.8 in r²SCAN, and up to 1.1 and 1.7 too low (MgO), and seven faces' affinities 0.3 and 0.4 eV off on average, and up to 0.9 and 1.2; the surface energy is untested."}, "notes": ["The band edges are the crystal's own, and leave out the face's states in the gap.", "The cut breaks 8.5 Ba–Cl (3.06 to 3.29 Å) and 2.8 Er–Cl (2.64 Å) bonds per nm², for the two new faces together.", "The band edges leave out the 4f levels of Er, which may really lie in the gap and set the ionisation energy or the affinity.", "The slab is bare and stoichiometric. A learned potential (PET-OMat) chose its cut and starting positions, from which r²SCAN+rVV10 relaxed it, with its middle held. A reconstruction may have been missed.", "The remaining notes are on the crystal's structure and ground state.", "Er is calculated as trivalent, with its 4f electrons held in the core, so their moment and levels are left out. Its PAW file is pslibrary's, regenerated with an added f projector that was set by agreement with VASP.", "The gap in r²SCAN+rVV10 is usually too narrow, but the 4f levels that are left out, above all Pr's and Tb's, can really lie inside a wide gap, and make the real one narrower still."], "caution": "The crystal's structure or ground state is in some doubt; see the notes after the results.", "values": {"surface_energy_J_per_m2": 0.48, "ionisation_energy_eV": 7.23, "electron_affinity_eV": 1.83, "ionisation_energy_hse06_eV": 7.79, "electron_affinity_hse06_eV": 1.46, "gap_at_face_eV": 5.07, "filled_surface_states_above_valence_top_eV": 0.33, "tensile_surface_stress_averaged_over_directions_N_per_m": 0.5, "outer_atoms_move_out_from_slab_middle_A": {"Cl": -0.07}}, "structure": {"cell": {"a": 6.74, "b": 15.465, "c": 10.463, "beta": 90.56}, "sites": [["Ba", "4e", 0.2363, 0.0611, 0.3238], ["Ba", "4e", 0.2366, 0.7201, 0.4506], ["Er", "4e", 0.283, 0.1268, 0.782], ["Cl", "4e", 0.0116, 0.2429, 0.3022], ["Cl", "4e", 0.0131, 0.105, 0.586], ["Cl", "4e", 0.2094, 0.5408, 0.2861], ["Cl", "4e", 0.2114, 0.1396, 0.0296], ["Cl", "4e", 0.3678, 0.5701, 0.6225], ["Cl", "4e", 0.5001, 0.2284, 0.2961], ["Cl", "4e", 0.4977, 0.6044, 0.9287]], "relaxed_in": "r²SCAN+rVV10", "starting_structure": "a measured one from the Crystallography Open Database", "slab": {"atoms": 80, "thickness_A": 30.9, "surface_cell": {"a": 6.74, "b": 10.46, "gamma": 90.6}}}, "ground_state": {"method": "r²SCAN+rVV10", "program": "our DFT code", "energy_above_hull_meV_per_atom": 0, "magnetic_order_without_4f_moments": "none"}, "notes_on_the_results": {"notes": ["Another cut of this face gives 0.48 J/m², as the mean of its two sides.", "The remaining notes are on the crystal's structure and ground state.", "Learned potentials relaxed some other structures of this formula and put them higher, and DFT didn't calculate them, so one may still be lower."]}, "run_times": {"this_property": ["The learned potential PET-OMat, first guess at the structure, which DFT may not use (40 atoms): 16 s on 4 vCPUs (AMD EPYC).", "The learned potential PET-OMat, screening and relaxations of candidate slabs, 3 runs (at most 128 atoms): from 68 s (1 face) to 15 min (15 faces) on 16 vCPUs, summing to 19 min.", "Our DFT code, r²SCAN+rVV10 relaxation in a fixed cell, 8 runs (cell with vacuum): from 42 s (40 atoms, 6 k-points, 5 steps) to 6.0 min (200 atoms, 2 k-points, 7 steps) on 16 vCPUs (Intel Xeon), summing to 20 min.", "Our DFT code, r²SCAN+rVV10 single point, 16 runs: from 14 s (40 atoms, 4 k-points, cell with vacuum) to 6.1 min (200 atoms, 4 k-points, cell with vacuum) on 16 vCPUs (Intel Xeon), summing to 19 min.", "Our DFT code, r²SCAN+rVV10 single point with band energies, 6 runs: from 10 s (40 atoms, 6 k-points, bands at 1 k-point) to 18 min (200 atoms, 4 k-points, bands at 12 k-points, cell with vacuum) on 16 vCPUs (Intel Xeon), summing to 28 min.", "Our DFT code, HSE06 single point with band energies (40 atoms, 6 k-points, bands at 2 k-points): 5.2 min on 32 vCPUs (Intel Xeon).", "Our DFT code, HSE06 single point (120 atoms, 1 k-point, cell with vacuum): 1.8 h on 32 vCPUs (Intel Xeon).", "Our DFT code, HSE06 single point, 3 runs (40 atoms, cell with vacuum): from 6.8 min (2 k-points) to 26 min (4 k-points) on 16 vCPUs (Intel Xeon), summing to 48 min.", "Together these used 97 vCPU-hours.", "These runs were for 4 cuts of its faces together."]}}